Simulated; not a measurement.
{"formula": "Lu2Ge2O7", "space_group": "P4_12_12", "property": "piezoelectric response", "method": {"name": "r²SCAN, from the Berry phases and stresses of strained cells, the Born charges and the vibrations at Γ, at 0 K", "program": "dft", "known_error": "In our tests of r²SCAN on three crystals like wurtzite, d₃₃ was 2 to 20% from the measured one, and a soft crystal's coefficients, or those whose electrons' and atoms' parts largely cancel, can be much further off."}, "notes": ["The coefficients are the independent ones of one domain, in Voigt's notation, with x along a and y in the plane of a and b. e is for a held strain, and d for a free crystal.", "The remaining notes are on the crystal's structure and ground state.", "A real form can lie above another if it is made at high pressure or temperature. DFT can also misrank two forms, as r²SCAN puts rutile above anatase, and hcp Co above bcc.", "The gap in r²SCAN is typically 20 to 30% too narrow, by our tests."], "structure": {"cell": {"a": 6.725, "c": 12.236}, "sites": [["Lu", "8b", 0.1271, 0.3559, 0.1143], ["Ge", "8b", 0.101, 0.1497, 0.6322], ["O", "4a", 0.8045, 0.8045, 0], ["O", "8b", 0.0362, 0.0783, 0.8709], ["O", "8b", 0.0646, 0.6623, 0.1793], ["O", "8b", 0.1429, 0.3217, 0.2938]], "relaxed_in": "r²SCAN", "starting_structure": "a calculated one from the Materials Project"}, "values": {"largest_longitudinal_e_C_per_m2": 0.0, "largest_longitudinal_d_pC_per_N": 0.0, "largest_shear_d_pC_per_N": 2.1, "size_of_hydrostatic_d_pC_per_N": 0.0, "largest_longitudinal_g_mV_m_per_N": 0.0, "largest_thickness_coupling_k2_percent": 0.0, "largest_shear_thickness_coupling_k2_percent": 0.1, "largest_clamped_film_e31f_C_per_m2": 0.11, "largest_harvesting_figure_GPa": 0.1, "e_C_per_m2": {"e14": -0.11}, "d_pC_per_N": {"d14": -2.1}, "elastic_constants_GPa": {"C11": 286, "C12": 93.7, "C13": 90.7, "C33": 296, "C44": 51.1, "C66": 60.5}}, "ground_state": {"method": "r²SCAN", "program": "dft", "energy_above_hull_meV_per_atom": 18, "magnetic_order": "none"}, "notes_on_the_results": {"notes": ["Its symmetry allows a shear response alone, and no longitudinal one. Of e₁₄, −0.01 comes from the electrons with the atoms held, and −0.10 from the atoms' shifts, to which the vibration at 148 cm⁻¹ (39% Lu, 33% Ge and 28% O, by kinetic energy) gives −0.05.", "A plate's most nearly longitudinal thickness vibration has a coupling k² of under 0.1%, however the plate is cut. A shear thickness vibration's k² is up to 0.1%, with the normal along (x, y, z) = (0.70, 0.00, 0.71).", "In a film that its substrate holds in the plane, the transverse coefficient e₃₁,f, which is the charge on its faces for a stretch in the plane, is up to 0.11 C/m² in size, with the film's normal along (x, y, z) = (0.37, 0.92, 0.14). The harvesting figure e₃₁,f²/ε is up to 0.1 GPa, with the normal along (x, y, z) = (0.36, 0.92, 0.12), where the film's relative permittivity is 10.3.", "The largest shear coefficient of any cut is 2.1 pC/N in size, with the field along any direction normal to c, and the shear in the plane normal to the field. The crystal isn't polar, so an equal pressure on all sides gives no polarisation.", "The remaining notes are on the crystal's structure and ground state.", "The crystal lies 18 meV per atom above another structure of this formula, one built by analogy with a form of Ho₂Ge₂O₇, in space group Fd-3m."]}, "run_times": {"this_property": ["r²SCAN DFPT Γ-point phonons, permittivity and Born charges with their ground state (44 atoms, 16 k-points, 72-point k-mesh for the field's response in a reduced basis): 68 min on 16 vCPUs (AMD EPYC).", "r²SCAN single point with Berry-phase polarisation, 3 runs (44 atoms, 32 k-points): 3.2 to 4.0 min each on 4 vCPUs (AMD EPYC), summing to 11 min.", "r²SCAN single point with Berry-phase polarisation, 2 runs (44 atoms, 32 k-points): 91 to 95 s each on 16 vCPUs (AMD EPYC).", "Together these used 20 vCPU-hours."]}}